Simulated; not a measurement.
{"formula": "RuAu2Zn5", "space_group": "I4/mmm", "property": "orbital make-up of the electronic states", "method": {"name": "r²SCAN, with Löwdin's projections of the states", "program": "our DFT code", "known_error": "In our tests on 61 crystals, our DFT code and VASP agreed within 0.05 eV on a centre and 1 point on a share nine times in ten, but another choice of orbitals often changes a share by 10 to 60% of itself, and typically moves a centre by 0.1 eV, or by 0.3 for an early metal's d and 0.7 for a metal's p."}, "notes": ["Our DFT code projects the states on free atoms' orbitals, made orthogonal by Löwdin's method, and our own script averages over energy, so counts and shares are approximate.", "A shell's centre is the mean energy of the middle 80% of its filled states, over all its element's atoms, and its marks are the means around their 10% and 90% points. Its count includes its share of the bonds, so a formally empty shell has one too.", "In our tests against measurement (in arXiv:1505.05245 and arXiv:2007.11150), r²SCAN put the d states of Zn and Cd 1.6 to 3.2 eV too high.", "Energies are from the Fermi level, and states are counted down to −12 eV, or −17 for Zn 3d. A shell may have gaps between its marks, so its centre is a mean and needn't be a level. Weight in a distant band can pull a mark far out, and the centre too.", "Densities of states are of both spins, and are converged to about 5%, except beside narrow peaks and in dips. Those at the Fermi level are averaged over about 0.1 eV, so beside a steep edge they take in its tail.", "These states are calculated without spin–orbit coupling, which would split Au 5d."], "caution": "Some of these results are doubtful; see the notes after them.", "structure": {"cell": {"a": 3.973, "c": 14.826}, "sites": [["Ru", "2a", 0, 0, 0], ["Au", "4e", 0, 0, 0.236], ["Zn", "2b", 0, 0, 0.5], ["Zn", "8g", 0, 0.5, 0.1171]], "relaxed_in": "r²SCAN", "starting_structure": "a calculated one from the Alexandria database"}, "values": {"filled_shells": {"Ru 4d": {"electrons_per_atom": 8.1, "centre_eV": -2.13, "lower_mark_eV": -5.0, "upper_mark_eV": -0.6}, "Au 5d": {"electrons_per_atom": 9.8, "centre_eV": -5.21, "lower_mark_eV": -7.3, "upper_mark_eV": -3.5}, "Zn 3d": {"electrons_per_atom": 10.0, "centre_eV": -7.79, "lower_mark_eV": -8.4, "upper_mark_eV": -7.0}}, "states_at_the_fermi_level_per_eV_per_atom": 0.31, "mean_states_per_eV_per_atom_in_ranges_from_the_fermi_level": {"−1.5 to 0 eV": 0.4, "−0.3 to 0 eV": 0.31, "0 to 0.3 eV": 0.31, "0 to 1.5 eV": 0.3}, "shares_at_the_fermi_level_percent": {"Ru 4d": 38, "Au 5d": 6, "Zn 3d": 2, "the rest": 55}, "states_at_the_fermi_level_per_eV_per_atom_of_its_element": {"Ru 4d": 0.92, "Au 5d": 0.07, "Zn 3d": 0.008}}, "ground_state": {"method": "r²SCAN", "program": "our DFT code", "energy_above_hull_meV_per_atom": 29, "magnetic_order": "none"}, "notes_on_the_results": {"notes": ["Within 1.5 eV of the Fermi level the density of states, per eV and atom and averaged over about 0.1 eV, is highest (0.65) at −1.30 eV. It stays above half of that from −2.43 to −1.02 eV, which reaches beyond those 1.5 eV. Within 1.5 eV of the Fermi level it is lowest (0.25) at −0.90 eV.", "The rest of the states lies in shells that aren't named, such as most elements' outer s, or in no orbital, as between the atoms. At the Fermi level it is so large that the named shells are a poor description. Most metals' empty p shells aren't projected on, so their neighbours' counts and shares take in part of that weight."]}, "run_times": {"this_property": ["Our DFT code, r²SCAN single point with density of states (8 atoms, 9×9×9 k-mesh, 17×17×17 k-mesh for the density of states): 24 s on 16 vCPUs (AMD EPYC)."]}}